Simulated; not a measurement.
{"formula": "AlN", "space_group": "Fm-3m", "property": "point defect", "of": {"defect": "Al on N's site"}, "method": {"name": "HSE06 supercell at one k-point, with the atoms held where r²SCAN left them after a search in PBEsol, and corrected for its size", "program": "VASP 6.6.1, with our DFT code for the band gap and the permittivities, and pydefect 0.10.1 for the correction", "known_error": "This sort of defect wasn't checked systematically, but donors' levels deeper than 0.1 eV were 0.3 eV from measured ones on average, and anion vacancies' 0.5 eV."}, "notes": ["The remaining notes are on the crystal's structure and ground state.", "A real form can lie above another if it is made at high pressure or temperature. DFT can also misrank two forms, as r²SCAN puts rutile above anatase, and hcp Co above bcc.", "The gap in r²SCAN is typically 20 to 30% too narrow, by our tests."], "caution": "Some of these results are doubtful; see the notes after them.", "structure": {"cell": {"a": 4.038}, "sites": [["Al", "4a", 0, 0, 0], ["N", "4b", 0.5, 0.5, 0.5]], "relaxed_in": "r²SCAN", "starting_structure": "a calculated one from the Materials Project"}, "values": {"host_band_gap_eV": 6.06, "stable_charges": [4, 3, 2, 1, 0, -1, -2], "further_charges_may_be_stable": true, "transition_levels": [{"charges": "+4/+3", "above_valence_band_eV": 2.4, "below_conduction_band_eV": 3.66}, {"charges": "+3/+2", "above_valence_band_eV": 2.8, "below_conduction_band_eV": 3.26}, {"charges": "+2/+1", "above_valence_band_eV": 2.94, "below_conduction_band_eV": 3.12}, {"charges": "+1/0", "above_valence_band_eV": 3.21, "below_conduction_band_eV": 2.85}, {"charges": "0/-1", "above_valence_band_eV": 3.41, "below_conduction_band_eV": 2.65}, {"charges": "-1/-2", "above_valence_band_eV": 3.87, "below_conduction_band_eV": 2.19}]}, "ground_state": {"method": "r²SCAN", "program": "our DFT code", "energy_above_hull_meV_per_atom": 169, "magnetic_order": "none"}, "notes_on_the_results": {"notes": ["Charges from +4 to −2 were calculated, in a supercell of 78 atoms whose images lie 9.5 Å apart. There, at one mean-value k-point, away from Γ, VASP relaxed 23 defect structures with PBEsol, and then, with r²SCAN, the best at each charge that the defect held. A relaxation stops, often at its first step in the second functional, once it is predicted to gain under 4 meV more in the first or 8 meV in the second, and that gain is counted. One that runs out of steps may have up to 50 meV left. The size correction (after Kumagai and Oba) uses a static permittivity of 17.9.", "VASP then ran HSE06 on seven of the defect's structures and on the perfect cell, with the atoms held. Those are the states that were stable in r²SCAN or might become so, and the hybrid hasn't tested any other charge. The valence-band top is the perfect cell's highest level, moved by r²SCAN's step from its k-point to the true top, and the gap of 6.1 eV is HSE06's by our DFT code.", "As the Fermi level rises through the gap, the defect's charge goes from +4 to +3, then +2, then +1, then 0, then −1, then −2. (+4/+3) lies 2.40 eV above the valence-band top and 3.66 eV below the conduction-band bottom. (+3/+2) lies 2.80 eV above the valence-band top and 3.26 eV below the conduction-band bottom. (+2/+1) lies 2.94 eV above the valence-band top and 3.12 eV below the conduction-band bottom. (+1/0) lies 3.21 eV above the valence-band top and 2.85 eV below the conduction-band bottom. (0/−1) lies 3.41 eV above the valence-band top and 2.65 eV below the conduction-band bottom. (−1/−2) lies 3.87 eV above the valence-band top and 2.19 eV below the conduction-band bottom.", "Counting from the valence-band top, the study from r²SCAN's energies, in the same gap, has (+4/+3) at 2.43 eV; (+3/+1) at 2.98 eV; (+1/0) at 3.42 eV; (0/−1) at 3.52 eV; (−1/−2) at 4.10 eV.", "At a charge of −2, it has 6 Al at 2.17 Å, where N had 6 Al at 2.02 Å. At a charge of −1, with one unpaired electron, it has 6 Al at 2.20 Å, where N had 6 Al at 2.02 Å. At a charge of 0, it has 6 Al at 2.14 to 2.37 Å and 3 N at 2.50 Å, where N had 6 Al at 2.02 Å, and lies 0.5 Å off the site. At a charge of +1, with one unpaired electron and 42% of the atoms' spin on three Al, it has 6 Al at 2.12 to 2.56 Å and 3 N at 2.17 to 2.39 Å, where N had 6 Al at 2.02 Å, and lies 0.8 Å off the site. At a charge of +2, it has 3 N at 2.00 to 2.39 Å and 3 Al at 2.10 to 2.19 Å, where N had 6 Al at 2.02 Å (of which 3 Al are now 2.66 to 2.79 Å away), and lies 1.0 Å off the site, and one Al atom has moved 0.7 Å away from the defect's site.", "No charge more positive than +4 was calculated, though it may reach one, so a level may be missing. Only the nearest neighbours are listed, so longer bonds may be left out.", "The charges +2 and 0 are stable by 0.10 eV at most, which is within this method's error, so they may not all be stable. HSE06 often makes so wide a gap too narrow, by a few tenths of an eV or, in the widest, by over 2 eV, so levels may lie further from one edge or both than is given, and one just inside the true gap may be missed.", "The remaining notes are on the crystal's structure and ground state.", "The crystal lies 169 meV per atom above another structure of this formula, a measured one (COD 9008860) in space group P6_3mc."]}, "run_times": {"this_property": ["Our DFT code, r²SCAN single point (2 atoms, 8×8×8 k-mesh): 4 s on 4 vCPUs (Intel Xeon).", "Our DFT code, HSE06 single point with band energies (2 atoms, 7×7×7 k-mesh, bands at 1 k-point): 4 s on 16 vCPUs (AMD EPYC).", "Our DFT code, r²SCAN single point with band energies (2 atoms, 10×10×10 k-mesh, bands at 4 k-points): 2 s on 4 vCPUs (AMD EPYC).", "Our DFT code, r²SCAN DFPT Γ-point phonons, permittivity and Born charges with their ground state (2 atoms, 8×8×8 k-mesh, further k-points of its own for the field's response): 5 s on 4 vCPUs (AMD EPYC).", "pydefect, finite-size charge corrections, 31 runs: 2 to 3 s each on 4 vCPUs, summing to 81 s.", "Its runs, timed or not, include those on the perfect crystal, and the semilocal search for the defect's structures."]}}